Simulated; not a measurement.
{"material": "amorphous SiO₂/largely crystalline HfO₂ with an oxide layer of 75% Zr and 25% Ta", "family": "dipole layers between amorphous silica and largely crystalline hafnia", "design": {"dopant": "Zr", "codopant": "Ta", "share": 25}, "added_cations_1e14_per_cm2": {"Ta": 1.81, "Zr": 5.44}, "method": "Learned potentials made this structure. NEP89 quenched the two films, and PET-MAD relaxed them, and then, with every mass set to 25 u, melted the middle of the stack at 5000 K, held it at 3200 K for 4.5 ps, cooled it to 1400 K in 9 ps and then to 100 K, and relaxed it. r²SCAN at 500 eV (PAW, Γ point, dipole correction) then relaxed it for up to 12 steps, towards 0.12 eV/Å. Atoms tagged 0 stayed where the potentials put them, and those tagged 2 moved as one body. The undoped stacks' and crystalline oxides' values were calculated beforehand in the DFT code, with the same PAW files. A threshold shift is the vacuum step of a blank, which is the same stack with a layer of HfO₂, less this stack's.", "check_against_measurements": "This method missed its check: for six elements, differences between mean shifts were 0.32 V off, where 0.25 was allowed and predicting no change gives 0.44. That supports a large change's direction, and not its size. The other quantities are unchecked. No measured shift was compared for Zr.", "limits": "There is no silicon channel, gate metal or fixed charge, and the layer was put at the interface by hand. The potentials have no explicit long-range electrostatics. PET-MAD's energies favour large dipoles more than r²SCAN's do, so it probably exaggerates differences between layers. The slab's free faces can set its gap. The melt's height is fixed by an assumed volume for each oxide, which the added thickness mostly repeats.", "note": "This is one small glass. Its step scatters from glass to glass by 0.6 to 1.2 V, depending on the layer, so only the mean of many is a prediction. A state's shares are as the DFT code divides it among the atoms, and another division would give other shares.", "zero_of_the_shifts": "The blank only adds HfO₂ to HfO₂, which should shift nothing, yet its vacuum step lies 0.26 ± 0.05 V from that of the stack with no layer, for an unknown cause. So the zero of these shifts is unsure by about that much, and those from the blank were mostly more negative than the measured ones. This layer's mean shift is negative from the blank and positive from the stack with no layer, so the calculation doesn't show which way it moves a threshold.", "threshold_shift_of_all_cells_V": {"mean": -0.126, "standard_error": 0.059, "cells": 127, "mean_from_the_stack_with_no_layer": 0.139}, "r2SCAN": {"vacuum_step_hafnia_less_silica_eV": -1.217, "slab_gap_eV": 3.79, "highest_filled_state_shares": {"O": 0.95, "Si": 0.0, "Hf": 0.03, "Zr": 0.02, "Ta": 0.0}, "lowest_empty_state_shares": {"O": 0.33, "Si": 0.0, "Hf": 0.1, "Zr": 0.02, "Ta": 0.54}, "threshold_shift_V": 0.67, "largest_force_left_eV_per_angstrom": 0.672, "dopants": {"Ta": {"effective_coordination_number": 5.78, "oxygen_bond_angstrom": 2.009, "share_of_its_oxygens_on_Si": 0.08, "share_of_its_oxygens_on_Hf": 1.0}, "Zr": {"effective_coordination_number": 5.41, "oxygen_bond_angstrom": 2.071, "share_of_its_oxygens_on_Si": 0.42, "share_of_its_oxygens_on_Hf": 0.65}}, "Si_O_Si_bridges": 42, "oxygens_on_one_Si": 12, "O_O_bonds": 0}, "structure_from_the_learned_potentials": {"cell_angstrom": [10.5, 10.5, 29.0], "elements": "O O Si Si O O O O O Si O O O Si Si Si O O Si O Si O O Si O Si O Si O O O O O O O Si Si O Si O Si Si Si O O O Si Si O Si O O O O Si O O Si O O O O O O Si O O O O O Si O Hf O O O O Hf Hf Hf O O O O O Hf O Hf O Hf O O O O Hf Hf O O Hf O O O Hf Hf Hf O O O O Hf O O Hf O O Hf Hf O O O O O O O O Hf O Hf O O O O Hf O O O Hf Hf O Hf O O Hf O O O O Zr Zr Zr Ta O O O O O O O O O O O Ta Zr Zr O O O Zr", "tags": "0101110001010011111010110011101101100000001000010100000110111011010100112212122211112121211122221212111212221122211211221221111211121221222112121111111111111111111111111", "positions_angstrom": [[4.548, 9.423, 6.141], [9.657, 3.582, 9.287], [1.286, 8.733, 8.75], [2.393, 1.854, 9.146], [0.876, 3.933, 17.107], [2.843, 0.679, 10.175], [8.358, 1.677, 8.311], [8.595, 7.397, 7.604], [8.01, 4.345, 7.416], [4.715, 5.615, 9.978], [7.079, 8.586, 5.651], [1.263, 9.744, 13.84], [4.397, 6.359, 8.528], [4.321, 5.8, 7.031], [3.064, 6.806, 14.315], [3.904, 0.798, 11.447], [8.915, 8.477, 9.971], [9.13, 4.396, 11.896], [9.69, 4.738, 10.425], [0.946, 1.65, 8.293], [9.368, 7.26, 9.009], [2.76, 8.645, 8.062], [6.229, 1.527, 9.669], [1.744, 4.172, 14.148], [8.089, 6.135, 5.425], [7.242, 4.876, 6.072], [5.639, 6.427, 11.04], [5.734, 2.825, 10.537], [10.239, 8.114, 15.135], [6.336, 0.711, 5.169], [5.12, 10.244, 11.291], [1.964, 4.007, 12.566], [6.229, 2.314, 7.208], [2.86, 5.212, 14.746], [8.884, 2.38, 14.285], [0.662, 1.818, 6.682], [0.393, 9.435, 6.075], [3.767, 2.085, 8.143], [6.037, 2.273, 5.611], [2.039, 2.406, 6.106], [8.977, 3.139, 7.88], [6.831, 1.205, 8.209], [0.565, 8.307, 13.693], [0.237, 0.528, 5.776], [6.647, 10.227, 7.588], [4.456, 2.57, 5.47], [3.451, 2.866, 6.725], [9.926, 9.251, 11.003], [1.895, 8.942, 5.633], [2.05, 4.435, 11.004], [9.952, 2.892, 6.597], [6.951, 3.549, 5.099], [3.434, 4.455, 7.008], [9.718, 8.455, 5.482], [8.378, 7.651, 6.017], [5.446, 4.177, 9.68], [2.117, 3.176, 10.007], [3.227, 8.516, 6.488], [6.664, 8.143, 12.718], [0.71, 5.224, 10.65], [1.654, 7.117, 13.542], [3.613, 6.975, 6.161], [3.194, 7.828, 15.548], [4.402, 2.351, 11.295], [6.135, 9.835, 6.09], [8.855, 5.944, 9.76], [0.512, 7.299, 8.926], [4.321, 6.932, 13.298], [0.296, 9.447, 7.688], [5.799, 5.492, 6.465], [5.809, 6.771, 12.644], [0.872, 9.437, 10.202], [1.533, 0.173, 22.371], [5.368, 8.927, 21.892], [8.328, 0.267, 16.328], [0.165, 0.177, 23.844], [5.708, 7.203, 15.993], [9.37, 1.923, 23.471], [1.533, 7.173, 22.37], [9.37, 8.921, 23.474], [1.823, 2.63, 14.766], [1.036, 9.106, 18.062], [9.01, 1.792, 18.384], [1.235, 0.142, 20.246], [5.413, 7.176, 23.85], [10.018, 9.542, 16.509], [8.225, 0.173, 23.9], [5.252, 5.414, 19.678], [2.645, 1.923, 22.088], [10.272, 8.935, 19.814], [3.098, 10.445, 16.417], [3.992, 0.133, 19.834], [0.166, 7.176, 23.845], [8.225, 3.674, 23.898], [4.118, 8.922, 23.475], [6.782, 7.173, 22.376], [1.286, 3.726, 20.159], [0.118, 5.429, 21.887], [2.528, 0.197, 18.425], [7.893, 1.923, 22.088], [8.815, 3.644, 16.616], [9.211, 0.197, 20.137], [6.508, 5.442, 15.822], [1.533, 3.673, 22.371], [5.174, 8.813, 19.789], [8.224, 7.172, 23.901], [5.414, 0.175, 23.849], [7.894, 5.424, 22.087], [9.328, 3.576, 20.049], [2.373, 3.577, 18.485], [7.896, 8.922, 22.088], [5.414, 3.675, 23.85], [4.117, 5.422, 23.476], [0.69, 6.4, 18.015], [9.304, 7.268, 20.256], [4.118, 1.922, 23.477], [4.79, 8.94, 16.373], [1.108, 1.76, 18.435], [0.119, 8.927, 21.888], [5.367, 5.428, 21.893], [0.517, 0.672, 15.945], [0.165, 3.674, 23.843], [2.973, 3.674, 23.898], [6.551, 5.558, 13.5], [6.973, 0.741, 13.363], [6.99, 1.346, 15.19], [6.556, 3.722, 20.202], [6.782, 0.172, 22.377], [4.043, 3.753, 19.866], [6.211, 4.924, 17.844], [8.974, 9.072, 18.167], [2.973, 0.173, 23.899], [10.201, 5.625, 19.825], [0.118, 1.928, 21.886], [2.646, 8.923, 22.084], [6.471, 1.878, 18.2], [9.369, 5.423, 23.473], [6.782, 3.674, 22.376], [5.367, 1.928, 21.892], [5.067, 1.949, 19.701], [6.507, 0.113, 20.237], [2.972, 7.173, 23.898], [7.668, 0.149, 18.54], [2.645, 5.423, 22.086], [3.9, 7.048, 19.937], [6.811, 3.091, 11.694], [8.868, 5.405, 18.345], [7.778, 3.796, 13.187], [7.864, 3.589, 18.523], [9.963, 5.466, 16.567], [10.31, 1.842, 19.84], [3.326, 0.718, 12.951], [8.92, 10.428, 11.45], [1.363, 7.259, 20.203], [6.083, 9.325, 18.032], [3.194, 5.507, 18.106], [6.369, 7.155, 20.195], [3.589, 1.991, 18.179], [3.599, 8.688, 18.182], [3.311, 5.394, 10.74], [6.52, 3.37, 15.031], [0.232, 4.542, 14.696], [2.446, 7.164, 18.599], [10.282, 2.57, 15.728], [2.369, 0.607, 14.676], [5.569, 0.019, 15.504], [8.31, 6.037, 15.636], [10.178, 8.327, 12.342], [6.976, 9.948, 11.965]]}, "structure_after_r2SCAN": {"cell_angstrom": [10.5, 10.5, 29.0], "elements": "O O Si Si O O O O O Si O O O Si Si Si O O Si O Si O O Si O Si O Si O O O O O O O Si Si O Si O Si Si Si O O O Si Si O Si O O O O Si O O Si O O O O O O Si O O O O O Si O Hf O O O O Hf Hf Hf O O O O O Hf O Hf O Hf O O O O Hf Hf O O Hf O O O Hf Hf Hf O O O O Hf O O Hf O O Hf Hf O O O O O O O O Hf O Hf O O O O Hf O O O Hf Hf O Hf O O Hf O O O O Zr Zr Zr Ta O O O O O O O O O O O Ta Zr Zr O O O Zr", "tags": "0101110001010011111010110011101101100000001000010100000110111011010100112212122211112121211122221212111212221122211211221221111211121221222112121111111111111111111111111", "positions_angstrom": [[4.548, 9.423, 6.141], [9.684, 3.582, 9.266], [1.286, 8.733, 8.75], [2.403, 1.842, 9.107], [0.836, 4.088, 17.005], [2.887, 0.622, 10.049], [8.358, 1.677, 8.311], [8.595, 7.397, 7.604], [8.01, 4.345, 7.416], [4.718, 5.631, 9.968], [7.079, 8.586, 5.651], [1.034, 9.586, 14.085], [4.397, 6.359, 8.528], [4.321, 5.8, 7.031], [3.226, 6.77, 14.275], [3.933, 0.66, 11.318], [8.932, 8.487, 9.967], [9.291, 4.401, 11.879], [9.753, 4.748, 10.386], [0.946, 1.65, 8.293], [9.371, 7.26, 9.004], [2.76, 8.645, 8.062], [6.204, 1.478, 9.657], [1.879, 4.176, 14.028], [8.089, 6.135, 5.425], [7.242, 4.876, 6.072], [5.647, 6.505, 10.968], [5.716, 2.807, 10.499], [10.444, 7.625, 15.016], [6.336, 0.711, 5.169], [5.135, 10.094, 11.192], [2.027, 3.944, 12.463], [6.229, 2.314, 7.208], [3.036, 5.181, 14.576], [9.035, 2.325, 14.175], [0.662, 1.818, 6.682], [0.393, 9.435, 6.075], [3.767, 2.085, 8.143], [6.037, 2.273, 5.611], [2.039, 2.406, 6.106], [8.977, 3.139, 7.88], [6.831, 1.205, 8.209], [0.665, 8.087, 13.591], [0.237, 0.528, 5.776], [6.647, 10.227, 7.588], [4.456, 2.57, 5.47], [3.451, 2.866, 6.725], [9.984, 9.203, 11.001], [1.895, 8.942, 5.633], [2.098, 4.438, 10.933], [9.952, 2.892, 6.597], [6.951, 3.549, 5.099], [3.434, 4.455, 7.008], [9.718, 8.455, 5.482], [8.378, 7.651, 6.017], [5.328, 4.145, 9.66], [2.208, 3.169, 9.967], [3.227, 8.516, 6.488], [6.817, 8.194, 12.636], [0.78, 5.236, 10.537], [1.953, 7.154, 13.311], [3.613, 6.975, 6.161], [3.133, 7.642, 15.663], [4.482, 2.211, 11.353], [6.135, 9.835, 6.09], [8.872, 5.942, 9.757], [0.512, 7.299, 8.926], [4.533, 7.067, 13.384], [0.296, 9.447, 7.688], [5.799, 5.492, 6.465], [5.945, 6.827, 12.552], [0.916, 9.424, 10.203], [1.932, 0.213, 21.857], [5.767, 8.967, 21.378], [8.536, 0.109, 15.913], [0.564, 0.217, 23.33], [5.684, 7.106, 15.73], [9.769, 1.963, 22.958], [1.931, 7.213, 21.856], [9.769, 8.961, 22.96], [1.991, 2.702, 14.741], [1.37, 9.223, 17.5], [9.442, 1.912, 17.708], [1.633, 0.187, 19.737], [5.812, 7.216, 23.336], [10.319, 9.482, 16.017], [8.624, 0.213, 23.386], [5.631, 5.477, 19.263], [3.044, 1.963, 21.574], [10.692, 8.913, 19.294], [3.361, 10.46, 15.935], [4.387, 0.225, 19.424], [0.564, 7.216, 23.331], [8.624, 3.714, 23.384], [4.516, 8.962, 22.961], [7.18, 7.213, 21.862], [1.654, 3.715, 19.701], [0.516, 5.469, 21.373], [2.898, 0.251, 18.034], [8.292, 1.963, 21.574], [8.797, 3.907, 16.147], [9.622, 0.298, 19.551], [6.643, 5.404, 15.508], [1.931, 3.713, 21.857], [5.496, 8.834, 19.304], [8.623, 7.212, 23.387], [5.812, 0.215, 23.335], [8.293, 5.464, 21.573], [9.678, 3.578, 19.578], [2.709, 3.608, 18.013], [8.294, 8.962, 21.574], [5.812, 3.715, 23.336], [4.516, 5.463, 22.962], [0.855, 6.648, 17.476], [9.736, 7.283, 19.832], [4.517, 1.962, 22.963], [5.074, 8.964, 16.034], [1.49, 1.83, 17.918], [0.517, 8.968, 21.374], [5.766, 5.468, 21.379], [0.624, 0.774, 15.722], [0.564, 3.714, 23.329], [3.371, 3.714, 23.384], [6.669, 5.542, 13.283], [7.021, 1.038, 13.039], [7.173, 1.366, 14.99], [6.896, 3.67, 19.737], [7.181, 0.212, 21.863], [4.37, 3.827, 19.322], [6.473, 4.91, 17.492], [9.326, 9.035, 17.732], [3.372, 0.213, 23.385], [10.603, 5.655, 19.287], [0.516, 1.968, 21.372], [3.045, 8.964, 21.57], [6.848, 1.873, 17.625], [9.768, 5.463, 22.959], [7.18, 3.714, 21.862], [5.765, 1.968, 21.378], [5.451, 2.004, 19.184], [6.905, 0.172, 19.725], [3.371, 7.213, 23.384], [8.066, 0.149, 18.038], [3.044, 5.464, 21.572], [4.304, 6.998, 19.12], [6.925, 3.194, 11.446], [9.092, 5.52, 17.999], [7.883, 3.679, 13.037], [8.194, 3.662, 18.084], [10.035, 5.739, 16.113], [10.692, 1.923, 19.323], [3.152, 0.454, 12.71], [9.044, 10.394, 11.493], [1.808, 7.331, 19.592], [6.427, 9.334, 17.564], [3.258, 5.459, 17.411], [6.734, 7.219, 19.737], [3.965, 2.011, 17.68], [3.906, 8.879, 17.812], [3.335, 5.441, 10.768], [6.587, 3.348, 14.758], [0.377, 4.626, 14.49], [2.74, 7.203, 17.784], [10.386, 2.671, 15.75], [2.326, 0.654, 14.473], [5.815, -0.065, 15.045], [8.309, 6.288, 15.348], [10.28, 8.189, 12.256], [7.04, 10.013, 11.865]]}, "run_times": ["melt and quench of 2 cells with the learned potential PET-MAD, 64 runs (169 atoms): 3,575 to 5,745 s each on 4 vCPUs (AMD EPYC).", "r²SCAN relaxation, 128 runs (169 atoms): 101 to 1,097 s each on 16 vCPUs (AMD EPYC, Intel Xeon).", "HSE06 single point, 4 runs (169 atoms): 649 to 826 s each on 16 vCPUs (AMD EPYC, Intel Xeon)."]}